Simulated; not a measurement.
{"formula": "Ba2Zn(BO3)2", "space_group": "C2/m", "property": "Bader charges", "method": {"name": "r²SCAN, with Bader's analysis of the density", "program": "our DFT code", "known_error": "In our tests on over 100 crystals, our DFT code's and VASP's mean charges of an element differed by 0.01 e in the median, and by about 0.3 e at most, in perchlorates, where our DFT code's match a calculation with all the electrons."}, "notes": ["A Bader charge is not an oxidation state: in a salt it's usually smaller, and in an alloy it also counts how the atoms share the space.", "Our own script averages the atoms' charges, and gives any maximum of the density on a bond between two like atoms of a non-metal or metalloid to those atoms.", "The remaining notes are on the crystal's structure and ground state.", "The gap in r²SCAN is typically 20 to 30% too narrow, by our tests."], "caution": "The crystal's structure or ground state is in some doubt; see the notes after the results.", "values": {"mean_charges_e": {"Ba": 1.61, "Zn": 1.42, "B": 2.38, "O": -1.57}, "mean_basin_volumes_Å3": {"Ba": 21.7, "Zn": 9.1, "B": 1.6, "O": 13.9}}, "structure": {"cell": {"a": 9.507, "b": 5.258, "c": 6.246, "beta": 117.12}, "sites": [["Ba", "4i", 0.2132, 0, 0.6782], ["Zn", "2a", 0, 0, 0], ["B", "4i", 0.4292, 0, 0.2275], ["O", "4i", 0.2743, 0, 0.1883], ["O", "8j", 0.0084, 0.2721, 0.247]], "relaxed_in": "r²SCAN", "starting_structure": "a calculated one from the Alexandria database"}, "ground_state": {"method": "r²SCAN", "program": "our DFT code", "energy_above_hull_meV_per_atom": 19, "magnetic_order": "none"}, "notes_on_the_results": {"notes": ["The remaining notes are on the crystal's structure and ground state.", "The crystal lies 19 meV per atom above another structure of this formula, in space group Pca2_1."]}, "run_times": {"this_property": ["Our DFT code, r²SCAN single point with Bader charges (11 atoms, 288 k-points): 22 s on 4 vCPUs (AMD EPYC)."]}}